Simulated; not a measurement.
{"formula": "In2O3", "space_group": "Ia-3", "property": "point defect", "of": {"defect": "P on In's site", "site": ["In", "24d", 0.2839, 0, 0.25]}, "method": {"name": "HSE06 supercell at one k-point, with the atoms relaxed from where r²SCAN left them after a search in PBEsol, and corrected for its size, with r²SCAN's changes of energy in a larger supercell of 160 atoms", "program": "VASP 6.6.1, with our DFT code for the band gap and the permittivities, and pydefect 0.10.1 for the correction", "known_error": "This sort of defect wasn't checked systematically, but donors' levels deeper than 0.1 eV were 0.3 eV from measured ones on average, and anion vacancies' 0.5 eV; those tests had no larger supercell and no relaxation in the hybrid. This method failed a later check on impurities of many sorts, though it would have passed without the cases in Ge. It missed 11 of 52 measured levels, and we allowed at most a fifth. With each missed one put at a band edge, it was off by 17% of the gap on average, and a guess of mid-gap by 24%. That leaves out 54 more, which it hadn't settled or hadn't been run for. Of the 33 in hosts other than Ge it missed 2, and was off by 9%, against that guess's 24%."}, "notes": ["Only the nearest neighbours are listed, so longer bonds may be left out. An element's sites are numbered in the order in which the structure lists them.", "The remaining notes are on the crystal's structure and ground state.", "The gap of an oxide of Zn, Cd, In or tetravalent Sn in r²SCAN is often half the real one."], "caution": "Some of these results are doubtful; see the notes after them.", "structure": {"cell": {"a": 10.158}, "sites": [["In", "8a", 0, 0, 0], ["In", "24d", 0.2839, 0, 0.25], ["O", "48e", 0.0954, 0.1402, 0.6321]], "relaxed_in": "r²SCAN", "starting_structure": "a measured one from the Crystallography Open Database"}, "values": {"host_band_gap_eV": 2.6, "stable_charges": [2, 1, 0], "further_charges_may_be_stable": true, "transition_levels": [{"charges": "+2/+1", "above_valence_band_eV": 2.5, "below_conduction_band_eV": 0.1, "kind": "shallow donor"}, {"charges": "+1/0", "above_valence_band_eV": 2.57, "below_conduction_band_eV": 0.03, "kind": "shallow donor"}]}, "ground_state": {"method": "r²SCAN", "program": "our DFT code", "energy_above_hull_meV_per_atom": 0, "magnetic_order": "none"}, "notes_on_the_results": {"notes": ["Charges from +2 to 0 were calculated, in a supercell of 80 atoms whose images lie 10.2 Å apart. There, at one mean-value k-point, away from Γ, VASP relaxed 23 defect structures with PBEsol, and then, with r²SCAN, the best at each charge that the defect held. A relaxation stops, often at its first step in the second functional, once it is predicted to gain under 4 meV more in the first or 8 meV in the second, and that gain is counted. One that runs out of steps may have up to 50 meV left. The size correction (after Kumagai and Oba) uses a static permittivity of 10.5. Each of two sites of In had its own search through the charges. The numbers here are for the site In2, on which the defect costs least in r²SCAN, to within 0.05 eV, at a charge of +2.", "VASP then relaxed the perfect cell and two of the defect's structures in HSE06, on the same lattice. The perfect cell's atoms hardly moved. The valence-band top is the perfect cell's highest level, moved by r²SCAN's step from its k-point to the true top, and the gap of 2.6 eV is HSE06's by our DFT code.", "With r²SCAN, VASP also relaxed the states that are stable or nearly so in a larger supercell, of 160 atoms whose images lie 14.4 Å apart, and corrected them likewise. That changed their energies by −0.12 eV at +2. HSE06 wasn't run in that cell, and its energies at those charges are given the same changes.", "As the Fermi level rises through the gap, the defect's charge goes from +2 to +1, then 0. (+2/+1) is shallow: no deeper state of its electron was found, and a hydrogen-like model with a calculated band mass of 0.21 free-electron masses binds it by roughly 0.1 eV. (+1/0) is shallow: no deeper state of its electron was found, and a hydrogen-like model with a calculated band mass of 0.21 free-electron masses binds it by roughly 0.026 eV. No negative state was found to be stable in the gap.", "Counting from the valence-band top, the study from r²SCAN's energies, in the same gap, has (+2/+1) shallow, about 0.1 eV from the conduction-band bottom by a hydrogen-like model; (+1/0) shallow, about 0.026 eV from the conduction-band bottom by a hydrogen-like model.", "At a charge of +2, it has 4 O at 1.55 to 1.58 Å, where In had 6 O at 2.14 to 2.22 Å (of which 2 O are now 2.85 Å away), and lies 0.5 Å off the site, and 2 O atoms have moved 0.9 Å towards the defect's site.", "In HSE06 some of the charge is in a band at a charge of +1, so that state is left out.", "The defect's own relaxation in HSE06 gained 0.03 eV at +2.", "No run was made at a negative charge, since the search stops where PBEsol shows no level of the defect's own for more electrons, so such a state isn't ruled out.", "The levels on the other site are only for information, and are from r²SCAN's energies in the first supercell, counted from HSE06's valence-band top. On In1 it costs 1.05 eV more in mid-gap, and has (+2/+1) shallow, about 0.1 eV from the conduction-band bottom by a hydrogen-like model; (+1/0) shallow, about 0.026 eV from the conduction-band bottom by a hydrogen-like model.", "These further numbers aren't settled. A state at a charge of +1 isn't counted, since some of the charge is in a band. If it is counted, then by HSE06's own states, at +2 and +1, (+2/+1) lies 0.36 eV inside the conduction band. The energy of so spread an electron depends on the cell. At its one k-point, the perfect crystal's lowest empty level lies 0.94 eV above the conduction-band bottom, and the electron gains up to 0.12 eV by exchange with itself.", "A shallow level's depth isn't the hybrid's own, since the model takes its mass and permittivity from the study in r²SCAN. HSE06 often makes so wide a gap too narrow, by a few tenths of an eV or, in the widest, by over 2 eV, so levels may lie further from one edge or both than is given, and one just inside the true gap may be missed.", "The functionals r²SCAN and HSE06 agree that this defect can turn positive (a donor level), and that it is stable at a charge of +2, +1 and 0. A level counts here however deep it is, and needn't dope the crystal. Further charges may be stable in each. Of the levels that can be compared, (+2/+1) differs most: r²SCAN and HSE06 make it shallow by the same hydrogen-like model, and differ by under 1% of the gap. These results aren't independent: the hybrid starts from r²SCAN's structures and spins and tries no other charge, and r²SCAN takes HSE06's band edges. The defect wasn't calculated in DD-RSH-CAM.", "Across a series of dopants on In's site in this crystal, r²SCAN and HSE06 mostly agree on the trend of the levels that both give as values. Among 13 dopants, 40 pairs of those levels have the same charges and lie at least 5% of the gap apart in some functional, and both put 38 of these pairs in the same order. That leaves out any level that one of them doesn't settle, on which they may agree less. On whether a dopant can turn positive, negative, both or neither anywhere in the gap, they agree for 12 of the 14 whose stable charges both give. DD-RSH-CAM has too few of those levels to be compared."]}, "run_times": {"this_property": ["Our DFT code, r²SCAN single point (40 atoms, 3×3×3 k-mesh): 7 s on 4 vCPUs (AMD EPYC).", "Our DFT code, HSE06 single point with band energies (40 atoms, 3×3×3 k-mesh, bands at 4 k-points): 1.7 min on 32 vCPUs (AMD EPYC).", "Our DFT code, r²SCAN single point with band energies (40 atoms, 32 k-points, bands at 4 k-points): 18 s on 4 vCPUs (AMD EPYC).", "Our DFT code, r²SCAN DFPT Γ-point phonons, permittivity and Born charges with their ground state (40 atoms, 3×3×3 k-mesh, further k-points of its own for the field's response): 2.6 min on 16 vCPUs (AMD EPYC).", "pydefect, finite-size charge corrections, 16 runs: 2 to 3 s each on 4 vCPUs (Intel Xeon), summing to 34 s.", "Its runs, timed or not, include those on the perfect crystal, and the semilocal search for the defect's structures."]}}